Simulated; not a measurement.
{"formula": "Ti2CuSi4", "space_group": "Cmcm", "property": "optical response and colour of a metal", "method": {"name": "r²SCAN", "program": "dft", "known_error": "In our tests on 21 metals, its reflectance near 633 nm missed the measured one by 4 percentage points in the median, but by 19 to 28 in copper, TiN and AuAl₂, and in an earlier test by 38 in VN."}, "notes": ["The spectrum is that of independent particles, without local fields or spin–orbit coupling. The free electrons' damping isn't calculated, but taken as 0.1 eV. The transitions between bands are smeared by 0.1 eV, and their lifetimes, which would smooth peaks and dips, are left out.", "A reflectance is a flat surface's at normal incidence, and the colour is that of its mirror reflection in daylight. They and ε are means over polarisations. The film is free-standing and has that mean ε, and the sunlight is AM1.5G. The sphere is far smaller than the wavelength, and a value for a range is a mean over photon energy.", "The lowest plasmon is taken as the first energy at which ε₁ rises through zero with an ε₂ under 2, or under 5 if that zero is sharp. The strongest peak of energy loss can lie far higher. Over 8 eV ε₁ often grazes zero, so the plasmon can be many eV wide, and another zero could have counted. Its energy hasn't been tested against measurement."], "structure": {"cell": {"a": 3.551, "b": 30.645, "c": 3.563}, "sites": [["Ti", "4c", 0, 0.045, 0.25], ["Ti", "4c", 0, 0.3256, 0.25], ["Cu", "4c", 0, 0.75, 0.25], ["Si", "4c", 0, 0.1981, 0.25], ["Si", "4c", 0, 0.474, 0.25], ["Si", "4c", 0, 0.6109, 0.25], ["Si", "4c", 0, 0.8892, 0.25]], "relaxed_in": "r²SCAN", "starting_structure": "a calculated one, made by putting other elements into a structure from the Materials Project or the Crystallography Open Database and relaxing it with the learned potential PET-OMat"}, "values": {"unscreened_plasma_energy_of_free_electrons_eV": 2.87, "least_unscreened_plasma_energy_over_polarisations_eV": 1.71, "polarisation_of_plasmon_and_onset": "along a", "lowest_plasmon_eV": 19.16, "interband_onset_eV": null, "reflectance_percent": {"450 nm": 51, "550 nm": 52, "633 nm": 53, "650 nm": 54}, "permittivity_at_633_nm": {"ε1": 6.9, "ε2": 24}, "interband_ε2": {"0.5 eV": 49, "0.75 eV": 48, "1 eV": 30, "1.25 eV": 27, "1.5 eV": 27, "2 eV": 24, "3 eV": 17, "5 eV": 15}, "colour_CIELAB": {"L*": 77, "a*": 0, "b*": 2, "C*": 2}, "sunlight_absorbed_by_an_opaque_piece_percent": 45, "daylight_through_a_10_nm_film_percent": 19, "width_of_hyperbolic_range_eV": 0.0, "absorption_of_a_small_sphere_in_water_um2_per_um3": {"400 to 700 nm": 11, "700 to 1350 nm": 4.2}, "mean_interband_ε2_from_800_to_2500_nm": 35}, "ground_state": {"method": "r²SCAN", "program": "dft", "energy_above_hull_meV_per_atom": 0, "magnetic_order": "none"}, "notes_on_the_results": {"notes": ["The free electrons' plasma energy is 2.87 eV (3.4 along a, 1.7 along b and 3.2 along c). The plasmon is given for light polarised along a, where the crystal conducts best. That polarisation's ε₁ first rises through zero at 0.51 eV, but with an ε₂ of 56 that is too damped to count as a plasmon. The lowest zero that is sharp, or has little loss, is the plasmon at 19.16 eV.", "For light polarised along a, the ε₂ of the transitions between bands is already over 1 at 0.3 eV, the lowest energy that is looked at, so no onset is given. A clear window, in which it stays under 1 just above the plasmon, is looked for only where the plasmon lies under 5 eV.", "The absorption of a small sphere of it in water has no strong, clear peak between 0.5 and 5 eV, but rises to 35 μm² per μm³ by 5 eV. The sphere's plasmon needs ε₁ near −3.5 and a small ε₂.", "From 4.10 eV to 4.64 eV, ε₁ is negative for one polarisation and positive for another, and that is the widest of several such stretches. But to count as hyperbolic it has to be larger in size than ε₂ in both, and no such range is 0.05 eV wide. Within that stretch it comes nearest at 4.43 eV, where ε is −0.73 + 16i along a, −0.05 + 15i along b and 0.86 + 18i along c."]}, "run_times": {"this_property": ["r²SCAN single point with independent-particle optics (14 atoms, 432 k-points, 81 empty bands, k·p interpolation between the k-points): 13 min on 16 vCPUs (AMD EPYC)."]}}